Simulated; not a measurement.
{"formula": "UCm4O10", "space_group": "I4/m", "property": "relaxed structure and formation energy", "method": {"name": "r²SCAN", "program": "dft", "known_error": "On compounds of Pa to Cm in our tests, with or without rVV10, it missed over 50 measured formation enthalpies by 0.07 to 0.08 eV per atom and 147 volumes by 2.2% on average."}, "notes": ["DFT took every step of the relaxation. No distortion of lower symmetry was looked for, except any that an order of spins or orbitals brings, so the crystal may be unstable against one.", "The values with spin–orbit coupling rest on a further run, with no atom moved and the spins started along c. All the others leave it out. With Pa to Cm we haven't tested the coupling's effect on the formation energy against measurement, and it can differ much between functionals and between programs.", "The hull is built from a list of measured and predicted phases of these elements, in the same method. Most of those were relaxed by a learned potential and then loosely by DFT, which in a few left the potential's cell as it was.", "In our tests the cohesive energies of Th to Cm missed by up to 1 eV per atom.", "The density takes Cm's mass number as 247.", "The states at the Fermi level are averaged over about 0.1 eV.", "A label such as O1 counts that element's sites, in the structure's order.", "Nearly all the compounds of Cm from which the hull is built are copies of like elements' compounds, so a missing competing phase is likelier than usual.", "A partly filled 5f shell has several states in r²SCAN, and a calculation can end in one that is up to 0.1 eV per atom above the lowest, with another gap and another ranking of the magnetic orders.", "The moments on curium are the spins alone, without the orbital moment, which opposes the spin and is usually as large or larger. The real moments on curium, and their order, may be quite different, or they may vanish.", "r²SCAN can choose the wrong magnetic order in a metal."], "values": {"formation_energy_eV_per_atom": -3.364, "energy_above_hull_meV_per_atom": 0, "cohesive_energy_eV_per_atom": 6.63, "band_gap_eV": 0.0, "states_at_fermi_level_per_eV_per_atom": 0.26, "unenhanced_sommerfeld_coefficient_mJ_per_K2_per_mol_of_atoms": 0.62, "density_g_per_cm3": 11.59, "volume_Å3_per_atom": 13.24, "magnetic_order": "ferromagnetic", "kind_of_order_is_decided_in_this_method": true, "net_moment_μB_per_formula_unit": 26.0, "formation_energy_with_spin_orbit_eV_per_atom": -3.393, "band_gap_with_spin_orbit_eV": 0.0, "states_at_fermi_level_with_spin_orbit_per_eV_per_atom": 0.31, "dimensions_of_bonding": 3, "is_polar": false, "nearest_neighbours_Å": {"U–O": 2.23, "Cm–O": 2.33}, "neighbours": {"U": "8 O at 2.23 Å [UO₈ cube]", "Cm": "8 O at 2.33 to 2.40 Å [CmO₈ cube]", "O1": "4 Cm at 2.33 Å", "O2": "1 U at 2.23 Å and 3 Cm (1 at 2.38, 1 at 2.39 and 1 at 2.40 Å)"}, "shortest_distances_of_other_pairs_Å": {"Cm–Cm": 3.8, "U–Cm": 3.83}, "lowest_mixture_of_other_formulas": [{"formula": "UCm2O6", "space_group": "Immm", "share_of_atoms": 0.6, "formation_energy_eV_per_atom": -3.547, "structure_is_by_analogy": true}, {"formula": "CmO2", "space_group": "Fm-3m", "share_of_atoms": 0.4, "formation_energy_eV_per_atom": -3.026}], "energy_above_that_mixture_meV_per_atom": -25}, "structure": {"cell": {"a": 8.56, "c": 5.422}, "sites": [["U", "2a", 0, 0, 0], ["Cm", "8h", 0.1987, 0.4015, 0], ["O", "4d", 0, 0.5, 0.25], ["O", "16i", 0.0976, 0.1887, 0.2375]], "relaxed_in": "r²SCAN", "before_relaxation": {"source": "a guess, made by putting other elements into another crystal's structure, with its cell estimated from like compounds, by learned potentials and a fit to DFT's volumes", "space_group": "I4/m", "cell": {"a": 8.542, "c": 5.402}, "sites": [["U", "2a", 0, 0, 0], ["Cm", "8h", 0.1995, 0.4009, 0], ["O", "4d", 0, 0.5, 0.25], ["O", "16i", 0.0994, 0.1951, 0.2449]]}}, "notes_on_the_results": {"notes": ["Through its 8 O, U shares edges with 12 Cm. Through its 8 O, Cm shares edges with 3 U and 9 Cm.", "The formation energy is relative to α-U, antiferromagnetic distorted double hcp Cm and O₂ molecules.", "Another structure of this formula, one built by analogy in space group C2/m, lies 4 meV per atom above the crystal, which counts as a tie, and has nearly the same volume.", "The relaxed crystal is itself among the listed phases, one built by analogy with a form of UPu₄O₁₀.", "Uranium and curium have no stable isotopes, so this crystal is radioactive.", "Its Fermi level lies about 0.7 eV below a gap of about 0.8 eV, with 2 holes between them for every 15 atoms. r²SCAN puts the filled 5f levels of uranium and curium too high and the empty ones too low, which can close a gap, and then makes its magnetic order unreliable. Such salts are usually insulators, so the real crystal may well have a gap."]}, "run_times": {"relaxation_and_ground_state": ["r²SCAN single point, 2 runs (15 atoms, spin-polarised): 28 s (45 k-points) and 50 s (96 k-points, light settings) on 4 vCPUs (Intel Xeon).", "r²SCAN single point, 15 runs (spin-polarised): from 14 s (15 atoms, 96 k-points, light settings) to 4.8 min (30 atoms, 320 k-points) on 16 vCPUs (Intel Xeon), summing to 21 min.", "r²SCAN relaxation, 4 runs (spin-polarised): from 66 s (15 atoms, 180 k-points, 7 steps) to 10 min (60 atoms, 54 k-points, 7 steps) on 16 vCPUs, summing to 20 min.", "r²SCAN single point with band energies, 3 runs (15 atoms, 640 k-points, spin-polarised): from 50 s (bands at 20 k-points) to 1.8 min (bands at 191 k-points) on 16 vCPUs, summing to 4.1 min.", "r²SCAN single point with density of states (15 atoms, 6×6×6 k-mesh, 12×12×12 k-mesh for the density of states, spin-polarised): 49 s on 16 vCPUs (Intel Xeon).", "r²SCAN+SOC single point with density of states (15 atoms, 6×6×6 k-mesh, 12×12×12 k-mesh for the density of states): 7.1 min on 16 vCPUs (Intel Xeon).", "Together these used 14 vCPU-hours."]}}